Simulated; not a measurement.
{"formula": "Ba2Au6SiBi", "space_group": "R-3m", "property": "Mössbauer parameters", "of": {"nucleus": "197Au"}, "method": {"name": "r²SCAN", "program": "dft", "known_error": "Those of linear gold(I) were 11 to 38% too small, and those of square-planar gold(III) up to 1.9 mm/s off, most of all where the measured one is near zero."}, "notes": ["Spin–orbit coupling is left out, which can move the gradients at and beside Au and Bi. In our tests it moved some heavy elements' by next to nothing, and Bi's in Bi₂Se₃ by over half.", "The line was fitted to shifts from −1.47 to +2.45 mm/s, so one outside that range may be further off."], "structure": {"cell": {"a": 6.685, "c": 39.557}, "sites": [["Ba", "6c", 0, 0, 0.1119], ["Ba", "6c", 0, 0, 0.2777], ["Au", "18h", 0.1374, 0.8626, 0.1918], ["Au", "18h", 0.1412, 0.8588, 0.642], ["Si", "3a", 0, 0, 0], ["Si", "3b", 0, 0, 0.5], ["Bi", "6c", 0, 0, 0.4215]], "relaxed_in": "r²SCAN", "starting_structure": "a calculated one from the Alexandria database"}, "values": {"sites": {"Au1": {"isomer_shift_mm_per_s": null, "quadrupole_splitting_mm_per_s": -2.43, "Vzz_1e21_V_per_m2": -22.7, "asymmetry": 0.26, "Vzz_axis": "at 14° to its shortest bond (to Si)"}, "Au2": {"isomer_shift_mm_per_s": null, "quadrupole_splitting_mm_per_s": -2.43, "Vzz_1e21_V_per_m2": -22.9, "asymmetry": 0.1, "Vzz_axis": "towards a neighbouring Si"}}}, "ground_state": {"method": "r²SCAN", "program": "dft", "energy_above_hull_meV_per_atom": 43, "magnetic_order": "none"}, "notes_on_the_results": {"notes": ["The parameters are for atoms at rest. Velocities are for the γ ray of 77.3 keV. The splitting has the sign of eQVzz, for the ground level's tabulated quadrupole moment Q of +547 mb (Stone, IAEA, INDC(NDS)-0833, 2021). A site's number counts its element's sites in the structure's order.", "At Au1 the isomer shift comes out as +3.58 mm/s.", "At Au2 the isomer shift comes out as +3.61 mm/s.", "By Löwdin's projections in the DFT code, Au1's d orbitals hold 9.69 electrons, and dxy + dx²−y² − (dxz + dyz)/2 − dz² is +0.10, with z along the axis of Vzz; Au2's d orbitals hold 9.70 electrons, and dxy + dx²−y² − (dxz + dyz)/2 − dz² is +0.10, with z along the axis of Vzz. These counts move charge from anions to cations, so they compare only between sites with like neighbours, and to about 0.03 electron. A positive imbalance makes Vzz more positive, but uneven p orbitals, which aren't counted, often outweigh it.", "The isomer shift is against a source in Pt, from the density at the nucleus by a straight line that is fitted to the measured shifts of 12 sites. It misses those by nearly a fifth of their range, so the shift isn't given as a value."]}, "run_times": {"this_property": ["r²SCAN single point with electric field gradients (20 atoms, 400 k-points): 4.6 min on 4 vCPUs (Intel Xeon).", "r²SCAN single point with electric field gradients on a coarser k-mesh as a check (20 atoms, 242 k-points): 91 s on 4 vCPUs (Intel Xeon).", "r²SCAN single point (20 atoms, 242 k-points): 42 s on 16 vCPUs (Intel Xeon).", "Together these used 36 vCPU-minutes."]}}